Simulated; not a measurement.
{"step": "HCO* → CH* + O*", "face": "Ru(0001)", "about": "Part of a network of reactions for the thermal atomic layer deposition of Ru on itself. The slab was cut from the crystal at rev-vdW-DF2's lattice (a = 2.711, c = 4.276 Å), and is 6.4 Å thick, with its lowest 50% of atoms held. In rev-vdW-DF2's tests of this slab with Cl, CO and an adatom, a finer k-mesh than the energies' moved an energy of adsorption by up to 0.01 eV (0.5%), a wider cell (where the site was the same) by 0.01 eV (0.6%), and more held layers by 0.07 eV (3.3%), where the percentages are of those energies' mean size.", "method": "Plane-wave PAW DFT in our DFT code. rev-vdW-DF2 made the structures and vibrations, from starts that learned potentials proposed, and r²SCAN+rVV10, optB88-vdW and RPBE are single points on those structures. optB88-vdW is close kin to rev-vdW-DF2, so their agreement shows little, and RPBE has no dispersion, so it binds large fragments too weakly. A star marks what is adsorbed. Each fragment is alone in its cell on a clean face, where a film that grows is crowded and rough. Energies are electronic, with no zero-point energy unless they say so. The slab is Ru64, with its lowest 32 atoms held, in a cell of 1.02 nm² by 22.5 Å, with a dipole correction. Its k-mesh is 2×2 shifted for structures and 3×3 shifted for energies, which are extrapolated from a Gaussian smearing of 0.2 eV. Each energy had a search for lower electronic states. rev-vdW-DF2's also tested for a magnet, and the other methods have spin only where it found one. Wavenumbers are with the slab held still, so by the reduced mass the stretch of a bond to one of its atoms is too low, by up to about half where that atom is much the lighter. Reactants and products are each at their lowest found, and apart, from runs that aren't among those timed here. Atoms count as bonded within 1.22 times the sum of their covalent radii plus 0.1 Å, and hollows of different stacking aren't told apart.", "search": "The learned potential PET-MAD began 18 scans and 40 guesses with the bonds half made, and refined the lowest, which it also tried at 24 other places. Another learned potential climbed from 32 copies of the lowest tops. DFT tried 3 of the lowest paths, and a lower one may exist. Moves between sites and conformers are taken to be faster than the step. One calculator jumped between all these structures, which is the likely cause of any warning on its trajectory's energy.", "known_errors": ["Against 15 barriers of small molecules on Ru, Rh, Ir and NiAl, derived from measurements (three are those of functionals that match molecular beams, one of them RPBE), the mean absolute error was 0.41 eV (46% of the mean size) in rev-vdW-DF2, 0.50 (55%) in r²SCAN+rVV10, 0.35 (39%) in optB88-vdW and 0.16 (18%) in RPBE. On average rev-vdW-DF2 put the 7 from the gas 0.56 eV (77%) too low, the 5 splittings on the surface 0.29 eV (31%) too low and the 3 recombinations 0.28 eV (22%) too high. In rev-vdW-DF2, 29 differences between them of over 0.2 eV (0.87 on average) were 58% off, and 86% had the right sign. So rev-vdW-DF2 missed our pass mark (0.2 eV and 25%, with differences under 50% off and 85% right in sign). RPBE met it. Trends between faces are barely tested. No measured case had a halogen, a precursor or a large ligand, or was on Mo or a silicide.", "A random 162 steps were searched again on PET-MAD alone, about three times as hard and from another seed. In rev-vdW-DF2 its top was over 0.1 eV lower (about 14% of a typical barrier) in 24, and that much higher in 11. Only 10 of the lower ones were converged saddles that lead to the products, and those were at most 0.5 eV lower.", "As a test of the program alone, VASP made r²SCAN+rVV10 single points on the same structures for 1099 steps of smaller fragments without spin. Its barriers differed from our DFT code's by a mean 0.004 eV (0.6% of their mean size), and by at most 0.03."], "outcome": "The top is a saddle that was converged on DFT's forces, with a negative curvature along its mode. DFT relaxations from its two sides gave the structures before and after it. Those could stop at 0.05 eV/Å, so either may be a shelf and no true minimum.", "top_above_the_reactants_eV": {"rev-vdW-DF2": 0.81, "r²SCAN+rVV10": 0.89, "optB88-vdW": 0.83, "RPBE": 0.87, "range": "0.08 eV, 9% of their mean size (0.08 eV without RPBE)"}, "reaction_energy_eV": {"rev-vdW-DF2": -1.34, "r²SCAN+rVV10": -1.51, "optB88-vdW": -1.33, "RPBE": -1.19, "range": "0.32 eV, 24% of their mean size (0.18 eV without RPBE)", "signs": "agree"}, "rates": {"about": "By transition-state theory, at kT/h over the highest in free energy of the top and the two sides, with no tunnelling, diffusion or count of equivalent paths. Where two fragments meet, a constant is per site, and is to be multiplied by both coverages. The adsorbate's atoms vibrate harmonically on a rigid slab, with imaginary modes and those under 50 cm⁻¹ raised to that, which understates the entropy of what is loosely bound.", "°C": [200, 300, 400], "forward": {"rev-vdW-DF2_zero_point_change_to_the_top_eV": -0.06, "rev-vdW-DF2_prefactor_over_the_top_at_300_°C_per_s": "6.0e+12", "log10_rate_constant_per_s": {"rev-vdW-DF2": [4.7, 6.1, 7.2], "r²SCAN+rVV10": [3.9, 5.5, 6.6], "optB88-vdW": [4.5, 6.0, 7.1], "RPBE": [4.0, 5.6, 6.7], "range": [0.8, 0.6, 0.6], "range_without_RPBE": [0.8, 0.6, 0.6]}}, "backward": {"rev-vdW-DF2_zero_point_change_to_the_top_eV": -0.02, "rev-vdW-DF2_prefactor_over_the_top_at_300_°C_per_s": "1.7e+13", "log10_rate_constant_per_s": {"rev-vdW-DF2": [-9.5, -5.5, -2.7], "r²SCAN+rVV10": [-12.1, -7.6, -4.5], "optB88-vdW": [-9.5, -5.5, -2.7], "RPBE": [-8.6, -4.8, -2.1], "range": [3.5, 2.8, 2.4], "range_without_RPBE": [2.6, 2.1, 1.8]}}}, "in_rev-vdW-DF2": {"apart": {"HCO*": "C to 2 Ru; O to 2 Ru", "CH*": "C to 3 Ru", "O*": "O to 3 Ru"}, "along_the_path": {"before": {"eV_against_the_top_on_the_structures_mesh": -0.72, "parting_C1–O3_Å": 1.33, "bonded": "C to 2 Ru; O to 2 Ru"}, "top": {"eV_against_the_top_on_the_structures_mesh": 0.0, "parting_C1–O3_Å": 1.78, "bonded": "C to 3 Ru; O to 2 Ru"}, "after": {"eV_against_the_top_on_the_structures_mesh": -1.9, "parting_C1–O3_Å": 2.91, "bonded": "C to 3 Ru; O to 3 Ru"}}, "at_the_top": {"bonds_to_the_slab_Å": {"C1–Ru(s)": [1.99, 2.05, 2.28], "O3–Ru(s)": [2.04, 2.04]}, "own_bonds_Å": {"C1–H2": 1.1}, "bader_charge_e": -0.95, "bader_charges_e": {"C1": -0.31, "H2": 0.11, "O3": -0.74}, "work_function_eV": {"clean": 5.3, "with_it": 5.25}, "d_band_centre_of_the_bonded_atoms_when_clean_eV": -1.46, "largest_move_of_a_slab_atom_Å": 0.12, "wavenumbers_cm-1": "584i 131 279 426 488 554 701 923 3010", "structure_Å": "C1 0.00 0.00 1.36; H2 0.27 -0.18 2.41; O3 -1.76 0.18 1.62; Ru(s) -1.21 -1.04 0.07; Ru(s) 0.22 1.47 0.05; Ru(s) 1.59 -0.99 0.06; Ru(s) -2.47 1.34 0.09"}}, "run_times": ["a search for a fragment's poses with the learned potential PET-MAD (67 atoms): 106 s on 16 vCPUs (AMD EPYC).", "a search for a step's saddles with the learned potential PET-MAD (67 atoms): 329 s on 16 vCPUs (AMD EPYC).", "rev-vdW-DF2 search for a saddle and its ends in our DFT code, with the learned potential PET-MAD choosing the steps, 2 runs (67 atoms): 291 to 594 s each on 16 vCPUs (AMD EPYC, Intel Xeon).", "rev-vdW-DF2 relaxation of a slab in our DFT code (64 atoms): 29 s on 16 vCPUs (AMD EPYC).", "rev-vdW-DF2 single point on a slab in our DFT code, with a search for lower electronic states, 3 runs (64 to 67 atoms): 16 to 310 s each on 16 vCPUs (AMD EPYC).", "r²SCAN+rVV10 single point on a slab in our DFT code, with a search for lower electronic states, 2 runs (64 to 67 atoms): 122 to 130 s each on 16 vCPUs (AMD EPYC).", "optB88-vdW single point on a slab in our DFT code, with a search for lower electronic states, 2 runs (64 to 67 atoms): 32 to 57 s each on 16 vCPUs (AMD EPYC).", "RPBE single point on a slab in our DFT code, with a search for lower electronic states, 2 runs (64 to 67 atoms): 24 to 41 s each on 16 vCPUs (AMD EPYC).", "searches for saddles and their ends with a learned potential, and not DFT (67 atoms): 11 s on one shared H100.", "rev-vdW-DF2 force constants of an adsorbate by finite differences in our DFT code (67 atoms): 211 s on 16 vCPUs (AMD EPYC)."]}